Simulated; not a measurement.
{"title": "Infrared bands before and after a step.", "sort": "ligand exchange on a hydrogen-ended face", "process": "Steps of this sort occur in a precursor's half-cycle of atomic layer deposition. These molecules and this surface are one of many combinations that were calculated for comparison, and need not be a working process.", "equation": "Si–H* + Mo(NtBu)₂(NMe₂)₂ → Si–Mo(NtBu)₂(NMe₂)* + HNMe₂", "notation": "A star marks what is bound to the surface. NtBu is tert-butylimido and NMe₂ is dimethylamido.", "molecules": ["Mo(NtBu)₂(NMe₂)₂, bis(tert-butylimido)bis(dimethylamido)molybdenum", "HNMe₂, dimethylamine"], "series": [{"series": "on several surfaces: Mo(NtBu)₂(NMe₂)₂ binds at X–H and loses NMe₂ as HNMe₂", "what_changes": "the surface"}, {"what_changes": "the central atom M", "here": "Mo"}], "method": {"structures": "The slab was cut from the bulk crystal, with 7 atomic layers and an H-capped back. The lowest 2 layers and their H are held. The cell has r²SCAN+rVV10's own lattice constants. This is the flat monohydride, whereas a wafer that was last cleaned in HF is rougher and richer in H. A learned potential (or in a few steps a rule) proposed the step's product, and r²SCAN+rVV10 in our DFT code relaxed it and the surface before the step. Lower forms may exist. The periodic cell is 10.87 by 10.87 Å at 90°, with about 10 Å of vacuum along z. For this record each method relaxed all but the 32 held atoms again, in that same cell, by our quasi-Newton optimiser on VASP's forces, to 0.015 eV/Å unless a doubt says otherwise.", "dft": "Plane-wave PAW DFT in VASP 6.6.1, with a cutoff of 520 eV, a 2×2 mesh of k-points shifted from Γ by 0.5 and 0.5 of a step, Gaussian smearing of 0.01 eV, a dipole correction, and no spin unless a note says so. A value is r²SCAN+rVV10's unless it names another method.", "vibrations": "Each method's force constants are from central differences of its forces, at ±0.03 Å, or ±0.015 Å for an H on C, N, O, F or another H. Only the atoms whose positions are listed move: the added and the reacting groups, some other groups whose bond to H the step stretches, shortens or turns, and some of the atoms that hold them. The others are held in place, and atoms that a translation of the slab relates share their constants.", "bands": "A band gathers nearby modes with one assignment, and gives their summed intensity and their mean wavenumber, weighted by the intensities of r²SCAN+rVV10's modes. Another method's modes, and those with every moving H replaced by D, are matched by overlap, and left out where that is poor. Modes under 300 cm⁻¹ aren't given, nor the slab's own, nor most that are dark because like groups move out of phase. A band's coupling is the kinetic energy that the held neighbours would have as free masses, as a share of its own. It's stated from 4%, where the band is less sure, and the band is left out from 8%, or from 30% for a ligand's own motion. Some that are given still lie among the slab's own phonons, and would mix with them.", "assignments": "Our code makes the assignments, by each bond's share of the potential energy and the bends' kinetic energies. Shares are rough for bends, and for bonds in a ring or a bridge, so a name with a share under half is unsure too. “On” lists a group's bonded neighbours, and a dash says nothing of a bond's order. Symmetric and antisymmetric compare a bridge's bonds to like atoms, and otherwise the like bonds of the atom that is named first. A skeletal bend changes the directions of the named atom's bonds to heavy atoms. Its share is scaled down above 1100 cm⁻¹, where such motion is mostly recoil. A force constant is the Cartesian one between the bond's two atoms, along the bond, and not a valence one.", "intensities": "An intensity is the usual double-harmonic one, per mole of cells, for only the named directions of the field. The normal one is from the slope of the whole cell's dipole, so it includes the slab's screening, and is that for a field in the vacuum. That slope is found from the forces in fields of ±0.1 V/Å. The in-plane one sums both directions, from PBEsol's Born charges by perturbation theory, with no dipole correction. These are rough on so few k-points, and what their sum misses zero by is taken off the slab's own heavy atoms. ", "anharmonicity": "“With anharmonicity” is an estimate for stretches of H, which takes each bond as a Morse oscillator whose exponent is from DFT's forces at ±0.06 Å, with one exponent for all of a carbon's H. It's rough for hydrogen-bonded groups."}, "known_errors": ["Against 31 measured bands of groups on semiconductors, r²SCAN+rVV10's wavenumbers (with anharmonicity for stretches of H, and otherwise harmonic) are a median 0.6% off, or 12 cm⁻¹, with 12 too high. 30 are within 6%, and the worst is 7% off. Of 23 differences of 20 cm⁻¹ or more between like bands, 23 have the right sign, and their median error is 30%. That passed our marks, which were a median of 2.5%, nine in ten within 6%, four signs in five, and differences to 50%.", "Intensities weren't checked on surfaces. In 21 measured bands of 8 small gases, r²SCAN+rVV10's are a median 18% off, and lie between 0.7 and 1.6 times the measured ones, which are themselves unsure by 10 to 20%.", "The former's intensities of over 10 km/mol changed by a median of under 1% (at most 87%).", "The former's intensities of over 10 km/mol changed by a median 3% (at most 25%).", "Wavenumbers are unscaled, and are for this one structure at rest, with its periodic images moving in phase. Overtones, Fermi resonances, line widths, temperature, other conformers and sites, and coupling to groups that are held are all left out."], "before_the_step": {"moving_atoms": "Si₄H₄", "modes_given": "12 of 24", "bands": [{"assignment": "Si–H stretch of SiH on three Si", "at": "Si51 Si52 Si54 Si55", "modes": 4, "harmonic_per_cm": {"r²SCAN+rVV10": 2157, "rev-vdW-DF2": 2082, "PBEsol": 2097}, "range_per_cm": [2152, 2160], "by_field_per_cm": {"normal": 2160, "in_plane": 2154}, "with_anharmonicity_per_cm": 2076, "harmonic_with_D_per_cm": 1552, "bond_Å": {"r²SCAN+rVV10": 1.493, "rev-vdW-DF2": 1.505, "PBEsol": 1.506}, "force_constant_eV_per_Å2": 16.1}, {"assignment": "bend of SiH on three Si", "at": "Si51 Si52 Si54 Si55", "modes": 8, "harmonic_per_cm": {"r²SCAN+rVV10": 620, "rev-vdW-DF2": 593, "PBEsol": 584}, "range_per_cm": [599, 634], "harmonic_with_D_per_cm": 458, "normal_intensity_km_per_mol": {"r²SCAN+rVV10": 0.9, "rev-vdW-DF2": 0.8, "PBEsol": 0.6}}], "agreement": "rev-vdW-DF2's wavenumbers lie a mean 3.9% below r²SCAN+rVV10's. PBEsol's wavenumbers lie a mean 4.3% below r²SCAN+rVV10's.", "positions_Å": "Si51 2.21 0.51 13.69; Si52 4.93 3.23 13.69; Si54 -0.51 -2.21 13.69; Si55 -2.21 -0.51 13.69; H75 2.59 0.13 15.09; H76 5.31 2.85 15.09; H78 -0.13 -2.59 15.09; H79 -2.59 -0.13 15.09"}, "after_the_step": {"moving_atoms": "MoSi₄C₁₀H₂₇N₃", "modes_given": "99 of 135", "bands": [{"assignment": "antisymmetric C–H stretch of CH₃ on N", "at": "C119 C121", "share_percent": 76, "mixed_with": "antisymmetric C–H stretch of CH₃ on C (23%)", "modes": 2, "harmonic_per_cm": {"r²SCAN+rVV10": 3109, "rev-vdW-DF2": 3027, "PBEsol": 3047}, "with_anharmonicity_per_cm": 2978, "harmonic_with_D_per_cm": 2302, "normal_intensity_km_per_mol": {"r²SCAN+rVV10": 2.6, "rev-vdW-DF2": 2.2, "PBEsol": 1.2}, "in_plane_intensity_km_per_mol": {"PBEsol": 11}, "bond_Å": {"r²SCAN+rVV10": 1.091, "rev-vdW-DF2": 1.1, "PBEsol": 1.101}, "force_constant_eV_per_Å2": 30.4}, {"assignment": "antisymmetric C–H stretch of CH₃ on C", "at": "C82 C84 C85 C96 C98 C99", "modes": 12, "harmonic_per_cm": {"r²SCAN+rVV10": 3099, "rev-vdW-DF2": 3015, "PBEsol": 3034}, "range_per_cm": [3085, 3118], "by_field_per_cm": {"normal": 3105, "in_plane": 3098}, "with_anharmonicity_per_cm": 2972, "harmonic_with_D_per_cm": 2295, "normal_intensity_km_per_mol": {"r²SCAN+rVV10": 37, "rev-vdW-DF2": 32, "PBEsol": 24}, "in_plane_intensity_km_per_mol": {"PBEsol": 230}, "bond_Å": {"r²SCAN+rVV10": 1.093, "rev-vdW-DF2": 1.101, "PBEsol": 1.103}, "force_constant_eV_per_Å2": 29.9}, {"assignment": "symmetric C–H stretch of CH₃ on C", "at": "C82 C84 C85 C96 C98 C99", "modes": 6, "harmonic_per_cm": {"r²SCAN+rVV10": 3014, "rev-vdW-DF2": 2938, "PBEsol": 2948}, "range_per_cm": [3009, 3018], "with_anharmonicity_per_cm": 2887, "harmonic_with_D_per_cm": 2165, "normal_intensity_km_per_mol": {"r²SCAN+rVV10": 36, "rev-vdW-DF2": 37, "PBEsol": 32}, "in_plane_intensity_km_per_mol": {"PBEsol": 130}, "bond_Å": {"r²SCAN+rVV10": 1.093, "rev-vdW-DF2": 1.102, "PBEsol": 1.103}, "force_constant_eV_per_Å2": 29.7}, {"assignment": "antisymmetric C–H stretch of CH₃ on N", "at": "C119 C121", "modes": 2, "harmonic_per_cm": {"r²SCAN+rVV10": 3014, "rev-vdW-DF2": 2929, "PBEsol": 2943}, "with_anharmonicity_per_cm": 2883, "harmonic_with_D_per_cm": 2230, "normal_intensity_km_per_mol": {"r²SCAN+rVV10": 17, "rev-vdW-DF2": 11, "PBEsol": 11}, "in_plane_intensity_km_per_mol": {"PBEsol": 28}, "bond_Å": {"r²SCAN+rVV10": 1.099, "rev-vdW-DF2": 1.108, "PBEsol": 1.109}, "force_constant_eV_per_Å2": 28.1}, {"assignment": "symmetric C–H stretch of CH₃ on N", "at": "C119 C121", "modes": 2, "harmonic_per_cm": {"r²SCAN+rVV10": 2955, "rev-vdW-DF2": 2876, "PBEsol": 2887}, "with_anharmonicity_per_cm": 2823, "harmonic_with_D_per_cm": 2124, "normal_intensity_km_per_mol": {"r²SCAN+rVV10": 31, "rev-vdW-DF2": 33, "PBEsol": 25}, "in_plane_intensity_km_per_mol": {"PBEsol": 190}, "bond_Å": {"r²SCAN+rVV10": 1.099, "rev-vdW-DF2": 1.108, "PBEsol": 1.11}, "force_constant_eV_per_Å2": 28.0}, {"assignment": "Si–H stretch of SiH on three Si", "at": "Si52 Si54", "modes": 2, "harmonic_per_cm": {"r²SCAN+rVV10": 2187, "rev-vdW-DF2": 2111, "PBEsol": 2112}, "range_per_cm": [2185, 2190], "with_anharmonicity_per_cm": 2111, "harmonic_with_D_per_cm": 1573, "bond_Å": {"r²SCAN+rVV10": 1.489, "rev-vdW-DF2": 1.502, "PBEsol": 1.504}, "force_constant_eV_per_Å2": 16.3}, {"assignment": "Si–H stretch of SiH on three Si", "at": "Si51", "modes": 1, "harmonic_per_cm": {"r²SCAN+rVV10": 2139, "rev-vdW-DF2": 2062, "PBEsol": 2070}, "with_anharmonicity_per_cm": 2057, "harmonic_with_D_per_cm": 1538, "bond_Å": {"r²SCAN+rVV10": 1.496, "rev-vdW-DF2": 1.509, "PBEsol": 1.511}, "force_constant_eV_per_Å2": 15.7}, {"assignment": "antisymmetric deformation of CH₃ on C", "at": "C82 C84 C85 C96 C98 C99", "modes": 12, "harmonic_per_cm": {"r²SCAN+rVV10": 1478, "rev-vdW-DF2": 1435, "PBEsol": 1411}, "range_per_cm": [1450, 1499], "by_field_per_cm": {"normal": 1483, "in_plane": 1478}, "harmonic_with_D_per_cm": 1060, "normal_intensity_km_per_mol": {"r²SCAN+rVV10": 12, "rev-vdW-DF2": 11, "PBEsol": 12}, "in_plane_intensity_km_per_mol": {"PBEsol": 87}}, {"assignment": "antisymmetric deformation of CH₃ on N", "at": "C119 C121", "modes": 4, "harmonic_per_cm": {"r²SCAN+rVV10": 1474, "rev-vdW-DF2": 1430, "PBEsol": 1407}, "range_per_cm": [1458, 1490], "harmonic_with_D_per_cm": 1058, "normal_intensity_km_per_mol": {"r²SCAN+rVV10": 2.8, "rev-vdW-DF2": 2.2, "PBEsol": 2.6}, "in_plane_intensity_km_per_mol": {"PBEsol": 31}}, {"assignment": "umbrella of CH₃ on N", "at": "C119 C121", "modes": 2, "harmonic_per_cm": {"r²SCAN+rVV10": 1422, "rev-vdW-DF2": 1382, "PBEsol": 1357}, "range_per_cm": [1415, 1440], "harmonic_with_D_per_cm": 1061, "normal_intensity_km_per_mol": {"r²SCAN+rVV10": 1.0, "rev-vdW-DF2": 0.8, "PBEsol": 0.7}, "in_plane_intensity_km_per_mol": {"PBEsol": 9.3}}, {"assignment": "umbrella of CH₃ on C", "at": "C82 C84 C85 C96 C98 C99", "modes": 6, "harmonic_per_cm": {"r²SCAN+rVV10": 1369, "rev-vdW-DF2": 1335, "PBEsol": 1310}, "range_per_cm": [1364, 1402], "harmonic_with_D_per_cm": 1039, "normal_intensity_km_per_mol": {"r²SCAN+rVV10": 9.3, "rev-vdW-DF2": 8.6, "PBEsol": 13}, "in_plane_intensity_km_per_mol": {"PBEsol": 50}}, {"assignment": "rock of CH₃ on N", "at": "C119 C121", "share_percent": 62, "mixed_with": "antisymmetric deformation of CH₃ on N (17%)", "modes": 1, "harmonic_per_cm": {"r²SCAN+rVV10": 1269, "rev-vdW-DF2": 1230, "PBEsol": 1224}, "normal_intensity_km_per_mol": {"r²SCAN+rVV10": 3.2, "rev-vdW-DF2": 5.1, "PBEsol": 0.0}, "in_plane_intensity_km_per_mol": {"PBEsol": 21}}, {"assignment": "C–N stretch of N on C and Mo", "at": "N86 N100", "share_percent": 39, "mixed_with": "symmetric Mo–N stretch of N on C and Mo (21%)", "modes": 1, "harmonic_per_cm": {"r²SCAN+rVV10": 1251, "rev-vdW-DF2": 1220, "PBEsol": 1243}, "harmonic_with_D_per_cm": 1246, "bond_Å": {"r²SCAN+rVV10": 1.445, "rev-vdW-DF2": 1.451, "PBEsol": 1.443}, "force_constant_eV_per_Å2": 15.1}, {"assignment": "mixed rock of CH₃ and C–N stretch", "modes": 1, "harmonic_per_cm": {"r²SCAN+rVV10": 1207, "rev-vdW-DF2": 1178, "PBEsol": 1189}, "normal_intensity_km_per_mol": {"r²SCAN+rVV10": 0.0, "rev-vdW-DF2": 0.0, "PBEsol": 0.0}}, {"assignment": "antisymmetric N–C stretch of CH₃ on N", "at": "C119 C121", "share_percent": 62, "mixed_with": "rock of CH₃ on N (18%)", "modes": 1, "harmonic_per_cm": {"r²SCAN+rVV10": 1173, "rev-vdW-DF2": 1143, "PBEsol": 1167}, "harmonic_with_D_per_cm": 1152, "normal_intensity_km_per_mol": {"r²SCAN+rVV10": 0.0, "rev-vdW-DF2": 0.0, "PBEsol": 0.0}, "in_plane_intensity_km_per_mol": {"PBEsol": 0.1}, "bond_Å": {"r²SCAN+rVV10": 1.454, "rev-vdW-DF2": 1.46, "PBEsol": 1.45}, "force_constant_eV_per_Å2": 19.3}, {"assignment": "rock of CH₃ on C", "at": "C82 C84 C85 C98", "share_percent": 52, "mixed_with": "symmetric Mo–N stretch of N on C and Mo (29%)", "modes": 1, "harmonic_per_cm": {"r²SCAN+rVV10": 1162, "rev-vdW-DF2": 1128, "PBEsol": 1124}, "harmonic_with_D_per_cm": 1038, "normal_intensity_km_per_mol": {"r²SCAN+rVV10": 0.5, "rev-vdW-DF2": 0.7, "PBEsol": 2.8}, "in_plane_intensity_km_per_mol": {"PBEsol": 4.6}}, {"assignment": "rock of CH₃ on N", "at": "C119 C121", "modes": 1, "harmonic_per_cm": {"r²SCAN+rVV10": 1137, "rev-vdW-DF2": 1102, "PBEsol": 1088}, "harmonic_with_D_per_cm": 919, "normal_intensity_km_per_mol": {"r²SCAN+rVV10": 0.3, "rev-vdW-DF2": 0.2, "PBEsol": 0.2}, "in_plane_intensity_km_per_mol": {"PBEsol": 2.6}}, {"assignment": "antisymmetric Mo–N stretch of N on C and Mo", "at": "N100", "share_percent": 44, "mixed_with": "C–N stretch of N on C and Mo (28%); rock of CH₃ on C (19%)", "modes": 1, "harmonic_per_cm": {"r²SCAN+rVV10": 1134, "rev-vdW-DF2": 1104, "PBEsol": 1111}, "normal_intensity_km_per_mol": {"r²SCAN+rVV10": 0.0, "rev-vdW-DF2": 0.2, "PBEsol": 0.1}, "bond_Å": {"r²SCAN+rVV10": 1.755, "rev-vdW-DF2": 1.765, "PBEsol": 1.755}, "force_constant_eV_per_Å2": 36.9}, {"assignment": "rock of CH₃ on N", "at": "C119 C121", "share_percent": 73, "mixed_with": "antisymmetric N–C stretch of CH₃ on N (19%)", "modes": 2, "harmonic_per_cm": {"r²SCAN+rVV10": 1064, "rev-vdW-DF2": 1032, "PBEsol": 1025}, "range_per_cm": [1054, 1088], "harmonic_with_D_per_cm": 825, "normal_intensity_km_per_mol": {"r²SCAN+rVV10": 0.0, "rev-vdW-DF2": 0.0, "PBEsol": 0.0}, "in_plane_intensity_km_per_mol": {"PBEsol": 4.9}}, {"assignment": "rock of CH₃ on C", "at": "C82 C84 C85 C96 C98 C99", "modes": 4, "harmonic_per_cm": {"r²SCAN+rVV10": 1039, "rev-vdW-DF2": 1007, "PBEsol": 995}, "range_per_cm": [1036, 1042], "harmonic_with_D_per_cm": 827, "normal_intensity_km_per_mol": {"r²SCAN+rVV10": 0.1, "rev-vdW-DF2": 0.1, "PBEsol": 0.2}, "in_plane_intensity_km_per_mol": {"PBEsol": 3.8}}, {"assignment": "symmetric N–C stretch of CH₃ on N", "at": "C119 C121", "share_percent": 70, "mixed_with": "rock of CH₃ on N (17%)", "modes": 1, "harmonic_per_cm": {"r²SCAN+rVV10": 981, "rev-vdW-DF2": 953, "PBEsol": 976}, "harmonic_with_D_per_cm": 841, "normal_intensity_km_per_mol": {"r²SCAN+rVV10": 3.7, "rev-vdW-DF2": 3.5, "PBEsol": 2.8}, "in_plane_intensity_km_per_mol": {"PBEsol": 120}, "bond_Å": {"r²SCAN+rVV10": 1.454, "rev-vdW-DF2": 1.46, "PBEsol": 1.45}, "force_constant_eV_per_Å2": 19.3}, {"assignment": "rock of CH₃ on C", "at": "C82 C84 C85 C96 C98 C99", "share_percent": 68, "mixed_with": "C–C stretch of CH₃ on C (28%)", "modes": 5, "harmonic_per_cm": {"r²SCAN+rVV10": 933, "rev-vdW-DF2": 907, "PBEsol": 900}, "range_per_cm": [920, 956], "harmonic_with_D_per_cm": 734, "normal_intensity_km_per_mol": {"r²SCAN+rVV10": 0.1, "rev-vdW-DF2": 0.1, "PBEsol": 0.3}, "in_plane_intensity_km_per_mol": {"PBEsol": 2.3}}, {"assignment": "C–C stretch of CH₃ on C", "at": "C82 C85", "share_percent": 48, "mixed_with": "rock of CH₃ on C (46%)", "modes": 1, "harmonic_per_cm": {"r²SCAN+rVV10": 919, "rev-vdW-DF2": 895, "PBEsol": 895}, "harmonic_with_D_per_cm": 740, "normal_intensity_km_per_mol": {"r²SCAN+rVV10": 0.1, "rev-vdW-DF2": 0.1, "PBEsol": 0.2}, "in_plane_intensity_km_per_mol": {"PBEsol": 1.2}, "bond_Å": {"r²SCAN+rVV10": 1.533, "rev-vdW-DF2": 1.539, "PBEsol": 1.532}, "force_constant_eV_per_Å2": 15.8}, {"assignment": "C–C stretch of CH₃ on C", "at": "C82 C84 C85 C96 C98 C99", "share_percent": 77, "modes": 2, "harmonic_per_cm": {"r²SCAN+rVV10": 815, "rev-vdW-DF2": 793, "PBEsol": 805}, "range_per_cm": [813, 817], "harmonic_with_D_per_cm": 704, "normal_intensity_km_per_mol": {"r²SCAN+rVV10": 0.1, "rev-vdW-DF2": 0.2, "PBEsol": 0.4}, "in_plane_intensity_km_per_mol": {"PBEsol": 25}, "bond_Å": {"r²SCAN+rVV10": 1.532, "rev-vdW-DF2": 1.538, "PBEsol": 1.531}, "force_constant_eV_per_Å2": 16.0}, {"assignment": "bend of SiH on three Si", "at": "Si51 Si52 Si54", "modes": 6, "harmonic_per_cm": {"r²SCAN+rVV10": 630, "rev-vdW-DF2": 603, "PBEsol": 589}, "range_per_cm": [595, 650], "harmonic_with_D_per_cm": 464, "normal_intensity_km_per_mol": {"r²SCAN+rVV10": 1.0, "rev-vdW-DF2": 1.1, "PBEsol": 0.8}}, {"assignment": "C–N stretch of N on C and Mo", "at": "N86 N100", "share_percent": 20, "mixed_with": "Mo–N stretch of N on C and Mo (18%)", "modes": 2, "harmonic_per_cm": {"r²SCAN+rVV10": 600, "rev-vdW-DF2": 584, "PBEsol": 584}, "range_per_cm": [592, 621], "harmonic_with_D_per_cm": 546, "normal_intensity_km_per_mol": {"r²SCAN+rVV10": 0.2, "rev-vdW-DF2": 0.0, "PBEsol": 0.1}, "bond_Å": {"r²SCAN+rVV10": 1.446, "rev-vdW-DF2": 1.452, "PBEsol": 1.444}, "force_constant_eV_per_Å2": 15.0}, {"assignment": "Mo–N stretch of N on two C and Mo", "at": "N120", "share_percent": 33, "mixed_with": "skeletal bend at Mo on three N and Si (23%); symmetric N–C stretch of CH₃ on N (15%)", "modes": 1, "harmonic_per_cm": {"r²SCAN+rVV10": 588, "rev-vdW-DF2": 570, "PBEsol": 574}, "harmonic_with_D_per_cm": 541, "normal_intensity_km_per_mol": {"r²SCAN+rVV10": 0.2, "rev-vdW-DF2": 0.1, "PBEsol": 0.1}, "bond_Å": {"r²SCAN+rVV10": 1.95, "rev-vdW-DF2": 1.958, "PBEsol": 1.945}, "force_constant_eV_per_Å2": 19.8}, {"assignment": "skeletal bend at Mo on three N and Si", "at": "Mo81", "share_percent": 36, "mixed_with": "skeletal bend at C on three C and N (32%)", "modes": 2, "harmonic_per_cm": {"r²SCAN+rVV10": 524, "rev-vdW-DF2": 508, "PBEsol": 506}, "range_per_cm": [516, 531], "harmonic_with_D_per_cm": 483, "normal_intensity_km_per_mol": {"r²SCAN+rVV10": 0.4, "rev-vdW-DF2": 0.3, "PBEsol": 0.2}, "in_plane_intensity_km_per_mol": {"PBEsol": 1.1}}, {"assignment": "skeletal bend at C on three C and N", "at": "C83 C97", "share_percent": 44, "mixed_with": "rock of CH₃ on C (24%); skeletal bend at Mo on three N and Si (24%)", "modes": 1, "harmonic_per_cm": {"r²SCAN+rVV10": 467, "rev-vdW-DF2": 453, "PBEsol": 448}, "harmonic_with_D_per_cm": 415, "normal_intensity_km_per_mol": {"r²SCAN+rVV10": 0.0, "rev-vdW-DF2": 0.0, "PBEsol": 0.0}, "in_plane_intensity_km_per_mol": {"PBEsol": 12}}, {"assignment": "Mo–Si stretch of Si on Mo and three Si", "at": "Si55", "share_percent": 23, "mixed_with": "motion of the slab's own bonds (37%)", "modes": 1, "harmonic_per_cm": {"r²SCAN+rVV10": 391, "rev-vdW-DF2": 376, "PBEsol": 373}, "normal_intensity_km_per_mol": {"r²SCAN+rVV10": 0.0, "rev-vdW-DF2": 0.0, "PBEsol": 0.0}, "in_plane_intensity_km_per_mol": {"PBEsol": 0.2}, "bond_Å": {"r²SCAN+rVV10": 2.615, "rev-vdW-DF2": 2.624, "PBEsol": 2.621}, "force_constant_eV_per_Å2": 6.7}, {"assignment": "skeletal bend at C on three C and N", "at": "C83 C97", "share_percent": 23, "mixed_with": "motion of the slab's own bonds (30%)", "modes": 3, "harmonic_per_cm": {"r²SCAN+rVV10": 373, "rev-vdW-DF2": 359, "PBEsol": 351}, "range_per_cm": [362, 379], "harmonic_with_D_per_cm": 319, "normal_intensity_km_per_mol": {"r²SCAN+rVV10": 0.3, "rev-vdW-DF2": 0.2, "PBEsol": 0.3}, "in_plane_intensity_km_per_mol": {"PBEsol": 4.3}}, {"assignment": "skeletal bend at N on two C and Mo", "at": "N120", "share_percent": 22, "mixed_with": "skeletal bend at Mo on three N and Si (20%); Mo–N stretch of N on two C and Mo (17%)", "coupling_percent": 6, "modes": 1, "harmonic_per_cm": {"r²SCAN+rVV10": 329, "rev-vdW-DF2": 321, "PBEsol": 315}, "harmonic_with_D_per_cm": 288, "normal_intensity_km_per_mol": {"r²SCAN+rVV10": 0.0, "rev-vdW-DF2": 0.0, "PBEsol": 0.0}, "in_plane_intensity_km_per_mol": {"PBEsol": 0.5}}, {"assignment": "skeletal bend at Mo on three N and Si", "at": "Mo81", "share_percent": 23, "mixed_with": "motion of the slab's own bonds (18%)", "coupling_percent": 6, "modes": 1, "harmonic_per_cm": {"r²SCAN+rVV10": 317, "rev-vdW-DF2": 308, "PBEsol": 303}, "harmonic_with_D_per_cm": 284, "normal_intensity_km_per_mol": {"r²SCAN+rVV10": 0.0, "rev-vdW-DF2": 0.0, "PBEsol": 0.0}, "in_plane_intensity_km_per_mol": {"PBEsol": 1.3}}, {"assignment": "torsion of CH₃ on C", "at": "C82 C96 C98", "modes": 2, "harmonic_per_cm": {"r²SCAN+rVV10": 302, "rev-vdW-DF2": 285, "PBEsol": 269}, "harmonic_with_D_per_cm": 220, "normal_intensity_km_per_mol": {"r²SCAN+rVV10": 0.1, "rev-vdW-DF2": 0.0, "PBEsol": 0.0}, "in_plane_intensity_km_per_mol": {"PBEsol": 1.6}}], "agreement": "rev-vdW-DF2's wavenumbers lie a mean 3.0% below r²SCAN+rVV10's, and it agrees on the order of 115 of 115 pairs of bands 20 to 200 cm⁻¹ apart. PBEsol's wavenumbers lie a mean 3.5% below r²SCAN+rVV10's, and it agrees on the order of 115 of 115 pairs of bands 20 to 200 cm⁻¹ apart."}, "difference_spectrum": {"about": "r²SCAN+rVV10's harmonic spectrum of the moving groups alone, after the step less before, for a field along the normal, with Gaussian lines 20 cm⁻¹ wide at half height. These are its largest peaks above 1010 cm⁻¹ that come from the bands given, each as the km/mol of one line of the same height. A band that only shifts makes a loss beside a gain, though one of the two can be too low or too weak to be listed. Gases aren't included. Nor are any groups that were held, whose intensities can change by as much or more, as an adsorbate screens or turns them.", "peaks": [{"per_cm": 3101, "gain": 24, "mostly": "antisymmetric C–H stretch of CH₃ on C"}, {"per_cm": 3014, "gain": 50, "mostly": "antisymmetric C–H stretch of CH₃ on N"}, {"per_cm": 2956, "gain": 31, "mostly": "symmetric C–H stretch of CH₃ on N"}, {"per_cm": 2188, "mostly": "Si–H stretch of SiH on three Si"}, {"per_cm": 2160, "mostly": "Si–H stretch of SiH on three Si"}, {"per_cm": 2136, "mostly": "Si–H stretch of SiH on three Si"}, {"per_cm": 1480, "gain": 10, "mostly": "antisymmetric deformation of CH₃ on C"}, {"per_cm": 1366, "gain": 8.8, "mostly": "umbrella of CH₃ on C"}, {"per_cm": 1251, "mostly": "C–N stretch of N on C and Mo"}, {"per_cm": 1225, "gain": 10, "mostly": "C–C stretch of CH₃ on C"}], "held_groups": "By PBEsol's forces in fields of ±0.1 V/Å, and with each bond as a local mode, the held bonds' stretches' summed normal intensity goes from 55 to 34 km/mol for 4 Si–H."}, "run_times": ["r²SCAN+rVV10 relaxation in VASP, after a rough warm-up in PBEsol, 2 runs (80 to 117 atoms): 353 to 1,506 s each on 32 vCPUs (AMD EPYC, Intel Xeon).", "r²SCAN+rVV10 force constants and dipole derivatives by finite differences in VASP, after a rough warm-up in PBEsol, 15 runs (80 to 117 atoms): 1,701 to 9,178 s each on 32 vCPUs (AMD EPYC, Intel Xeon).", "r²SCAN+rVV10 forces in two fields along the normal in VASP, after a rough warm-up in PBEsol, 2 runs (80 to 117 atoms): 317 to 757 s each on 32 vCPUs (AMD EPYC).", "rev-vdW-DF2 relaxation in VASP, after a rough warm-up in PBEsol, 2 runs (80 to 117 atoms): 439 to 11,233 s each on 16 vCPUs (AMD EPYC, Intel Xeon).", "rev-vdW-DF2 force constants and dipole derivatives by finite differences in VASP, after a rough warm-up in PBEsol, 9 runs (80 to 117 atoms): 1,225 to 12,519 s each on 16 vCPUs (AMD EPYC, Intel Xeon).", "rev-vdW-DF2 forces in two fields along the normal in VASP, after a rough warm-up in PBEsol, 2 runs (80 to 117 atoms): 817 to 916 s each on 16 vCPUs (Intel Xeon).", "PBEsol relaxation in VASP, after a rough warm-up in PBEsol, 2 runs (80 to 117 atoms): 270 to 1,340 s each on 16 vCPUs (AMD EPYC).", "PBEsol force constants and dipole derivatives by finite differences in VASP, after a rough warm-up in PBEsol, 9 runs (80 to 117 atoms): 782 to 8,376 s each on 16 vCPUs (AMD EPYC, Intel Xeon).", "PBEsol Born charges by perturbation theory in VASP, after a rough warm-up in PBEsol, 2 runs (80 to 117 atoms): 1,192 to 2,494 s each on 16 vCPUs (Intel Xeon).", "PBEsol forces in two fields along the normal in VASP, after a rough warm-up in PBEsol, 2 runs (80 to 117 atoms): 228 to 628 s each on 16 vCPUs (AMD EPYC, Intel Xeon)."]}